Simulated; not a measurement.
{"formula": "K2CoSe2", "space_group": "Ibam", "property": "lattice thermal conductivity", "of": {"temperature_K": 300}, "method": {"name": "the phonons' Boltzmann equation with three-phonon, four-phonon and isotope scattering but none by spins, and wave-like tunnelling between branches, on forces from r²SCAN+rVV10", "program": "The DFT code, phono3py 4.13 and FourPhonon 1.3, with our own scripts for the force constants", "known_error": "In our test of r²SCAN near 300 K on 44 crystals that are bonded in three dimensions, it lay typically 13% above single crystals' measured values and 50% above polycrystals', and one in ten was off by a factor of 2. None of those was a metal or a magnet, or held hydrogen."}, "notes": ["The crystal is taken as perfectly ordered, and any mixing of its elements on one kind of site, as in a solid solution, would usually lower the conductivity, and greatly if their masses differ widely.", "The conductivity is a mean over directions, for the perfect lattice as it is at 0 K, whether or not that survives to this temperature.", "The force constants were fitted to the forces in 128 randomly displaced supercells, with Born charges found by perturbation theory with PBEsol+U, on the crystal as relaxed in that, with a U of 3.32 eV on Co.", "The forces are those of the antiferromagnetic state that was calculated, at 0 K. Heat that the spins carry is left out, and so is their scattering of phonons. That scattering would lower the lattice's part, above all where the spins are disordered. In our test at 300 K, MnF₂, MnO and MnTe, and NiO and Fe₂O₃ with a U, came out at 0.7 to 1.4 times their measured conductivities, but Cr₂O₃ at 3.4 times.", "The strongest bonds set the cubic forces' share, which says little of a loosely held atom.", "The carriers' medians are weighted by the heat that each mode carries, and that of the free path needn't be the product of the other two. These medians follow whichever modes still carry the heat, so more scattering can raise them.", "The carriers' speed along a direction is only its part that way, and the figures that name no direction are of the mean.", "Branches are counted from the lowest at each wavevector.", "The phonons' mesh has 990 wavevectors, and a listed mode's share of the heat is that of all its equivalent wavevectors together. The modes nearest Γ also stand for the longer waves that the mesh misses, so their shares, and those of the lowest frequencies, depend on the mesh.", "Tunnelling between branches is in the conductivity, and is left out of the shares of the heat and of the medians.", "The heat capacity and the diffusivity too are the vibrations' alone.", "Wavevectors q are in the reciprocal axes of the conventional cell. After ≡ comes the shortest equivalent one.", "The remaining notes are on the crystal's structure and ground state.", "Without a U, the gap in r²SCAN+rVV10 of a compound with moments on an open d shell can be several times too narrow.", "r²SCAN+rVV10 can choose the wrong magnetic order, or give one to a crystal that really has none."], "values": {"conductivity_W_per_m_K": 1.3, "conductivity_by_axis_W_per_m_K": {"a": 1.2, "b": 0.9, "c": 1.9}, "isotopically_pure_conductivity_W_per_m_K": 1.3, "conductivity_in_100_nm_grains_W_per_m_K": 1.0, "conductivity_by_axis_within_one_100_nm_grain_W_per_m_K": {"a": 0.86, "b": 0.67, "c": 1.6}, "frequency_below_which_heat_is_carried_in_100_nm_grains_cm-1": {"50%": 40, "90%": 96}, "percent_of_heat_by_the_lowest_three_branches_in_100_nm_grains": 73, "lattice_thermal_diffusivity_mm2_per_s": 0.94, "isochoric_heat_capacity_MJ_per_m3_K": 1.42, "heat_carriers": {"median_free_path_nm": 17, "median_speed_km_per_s": 1.7, "median_lifetime_ps": 7.9, "percent_of_heat_capacity_that_carries_half_the_heat": 1.2}, "heat_carriers_along_the_best_direction": {"median_speed_km_per_s": 1.4, "median_lifetime_ps": 6.6, "percent_of_heat_capacity_that_carries_half_the_heat": 0.99}, "heat_carriers_along_the_worst_direction": {"median_speed_km_per_s": 1.2, "median_lifetime_ps": 7.9, "percent_of_heat_capacity_that_carries_half_the_heat": 0.34}, "frequency_below_which_heat_is_carried_cm-1": {"50%": 34, "90%": 86}, "percent_of_heat_by_frequency_cm-1": {"0 to 20": 25, "20 to 40": 34, "40 to 60": 21, "60 to 80": 7, "80 to 100": 5, "100 to 120": 3, "over 120": 4}, "percent_of_heat_by_branch": {"1": 27, "2": 27, "3": 25, "4": 4, "5": 2, "6": 2, "7 to 30": 13}, "modes_that_carry_the_most_heat": [{"branch": 3, "at": "q = (1/9, 1/5, 1/11)", "equivalent_wavevectors": 8, "frequency_cm-1": 29, "speed_km_per_s": 3.1, "lifetime_ps": 18, "percent_of_heat": 2.4}, {"branch": 2, "at": "q = (0, 1/5, 0)", "equivalent_wavevectors": 2, "frequency_cm-1": 8, "speed_km_per_s": 1.5, "lifetime_ps": 220, "percent_of_heat": 2.2}, {"branch": 1, "at": "q = (1/9, 0, 0)", "equivalent_wavevectors": 2, "frequency_cm-1": 8, "speed_km_per_s": 1.6, "lifetime_ps": 160, "percent_of_heat": 1.9}, {"branch": 2, "at": "q = (0, 0, 1/11)", "equivalent_wavevectors": 2, "frequency_cm-1": 9, "speed_km_per_s": 1.9, "lifetime_ps": 120, "percent_of_heat": 1.9}, {"branch": 2, "at": "q = (1/9, 0, 0)", "equivalent_wavevectors": 2, "frequency_cm-1": 10, "speed_km_per_s": 1.9, "lifetime_ps": 100, "percent_of_heat": 1.8}, {"branch": 3, "at": "q = (1/9, 0, 1/11)", "equivalent_wavevectors": 4, "frequency_cm-1": 26, "speed_km_per_s": 3.5, "lifetime_ps": 19, "percent_of_heat": 1.8}, {"branch": 3, "at": "q = (0, 1/5, 1/11)", "equivalent_wavevectors": 4, "frequency_cm-1": 23, "speed_km_per_s": 3.1, "lifetime_ps": 24, "percent_of_heat": 1.7}, {"branch": 1, "at": "q = (1/9, 1/5, 0)", "equivalent_wavevectors": 4, "frequency_cm-1": 12, "speed_km_per_s": 1.8, "lifetime_ps": 68, "percent_of_heat": 1.6}], "heat_capacity_weighted_anharmonic_linewidth_percent_of_frequency": 2.8, "cubic_forces_at_classical_thermal_displacements_percent_of_harmonic": 26, "four_phonon_percent_of_heat_carrying_phonons_scattering": 10, "tunnelling_percent_of_conductivity": 8}, "structure": {"cell": {"a": 6.852, "b": 13.048, "c": 6.302}, "sites": [["K", "8j", 0.1692, 0.3551, 0], ["Co", "4a", 0, 0, 0.25], ["Se", "8j", 0.1871, 0.1033, 0]], "relaxed_in": "r²SCAN+rVV10", "starting_structure": "a calculated one from the Materials Project"}, "ground_state": {"method": "r²SCAN+rVV10", "program": "dft", "energy_above_hull_meV_per_atom": 0, "magnetic_order": "antiferromagnetic"}, "notes_on_the_results": {"notes": ["The conductivity would be 12% higher without four-phonon scattering, and unchanged in the relaxation-time approximation.", "Our own correction for the longest sound waves, which phono3py's mesh samples poorly, gives 10% of the conductivity.", "The grains' walls are taken to scatter every phonon. The conductivity in grains includes 0.11 W/(m K) of tunnelling, which was calculated again with the walls' scattering added to the modes' widths. The values by axis within one grain include tunnelling.", "Tunnelling isn't calculated again for the mean values without four-phonon scattering and with one isotope of each element, but is held at 0.11 W/(m K).", "By the fitted force constants, the lowest optical mode at Γ is 64 cm⁻¹, with 96% of its kinetic energy on Se; and the lowest mode of the waves that double the cell, at the zone-boundary point q = (0, 0, 1) ≡ (0, 1, 0), is 21 cm⁻¹, moving the atoms mostly along c, with 56% of its kinetic energy on Se, 22% on K and 22% on Co. Under 40 cm⁻¹ the fit can be off by tens of cm⁻¹, and can hide a weak instability. A mode can be low because its atoms are heavy, so these shares needn't show which atom is held most loosely.", "A separate calculation of its harmonic spectrum, by frozen waves, found no imaginary mode at its own wavevectors."]}, "run_times": {"this_property": ["Drawing of randomly displaced supercells: 2 s on 4 vCPUs (AMD EPYC).", "r²SCAN+rVV10 single point, 132 runs (spin-polarised): from 12 s (30 atoms, 2×2×2 k-mesh) to 68 s (50 atoms, 12 k-points) on 16 vCPUs (AMD EPYC), summing to 66 min.", "PBEsol+U single point, 5 runs (10 atoms, spin-polarised): from 8 s (16 k-points, light settings) to 26 s (128 k-points) on 4 vCPUs (AMD EPYC), summing to 72 s.", "PBEsol+U search for the lowest filling of the orbitals, 2 runs (10 atoms, 16 k-points, spin-polarised, light settings): 10 to 27 s each on 4 vCPUs (AMD EPYC).", "PBEsol+U relaxation (10 atoms, 32 k-points, spin-polarised, 4 steps): 22 s on 4 vCPUs (AMD EPYC).", "PBEsol+U single point with band energies, 2 runs (10 atoms, 128 k-points, spin-polarised): 15 s (bands at 60 k-points) and 20 s (bands at 57 k-points) on 16 vCPUs (AMD EPYC).", "PBEsol+U single point with band energies (10 atoms, 128 k-points, bands at 30 k-points, spin-polarised): 39 s on 4 vCPUs (AMD EPYC).", "PBEsol+U DFPT permittivity and Born charges with their ground state (10 atoms, 48 k-points, further k-points of its own for the field's response, spin-polarised): 56 s on 16 vCPUs (AMD EPYC).", "phono3py and FourPhonon, phonon Boltzmann transport with three-phonon scattering and randomly sampled four-phonon processes, after a fit of force constants to given forces (10 atoms, 990 three-phonon q-points): 3.2 min on 16 vCPUs (AMD EPYC).", "Together these used 19 vCPU-hours."]}}